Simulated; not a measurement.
{"formula": "CaTi4Rh5", "space_group": "P4/mmm", "property": "optical response and colour of a metal", "method": {"name": "r²SCAN", "program": "dft", "known_error": "In our tests on 21 metals, its reflectance near 633 nm missed the measured one by 4 percentage points in the median, but by 19 to 28 in copper, TiN and AuAl₂, and in an earlier test by 38 in VN."}, "notes": ["The spectrum is that of independent particles, without local fields or spin–orbit coupling. The free electrons' damping isn't calculated, but taken as 0.1 eV. The transitions between bands are smeared by 0.1 eV, and their lifetimes, which would smooth peaks and dips, are left out.", "A reflectance is a flat surface's at normal incidence, and the colour is that of its mirror reflection in daylight. They and ε are means over polarisations. The film is free-standing and has that mean ε, and the sunlight is AM1.5G. The sphere is far smaller than the wavelength, and a value for a range is a mean over photon energy. The dip is the lowest clear local minimum from 390 to 750 nm, and its place is only rough.", "The lowest plasmon is taken as the first energy at which ε₁ rises through zero with an ε₂ under 2, or under 5 if that zero is sharp. The strongest peak of energy loss can lie far higher. Over 8 eV ε₁ often grazes zero, so the plasmon can be many eV wide, and another zero could have counted. Its energy hasn't been tested against measurement."], "structure": {"cell": {"a": 3.078, "c": 16.749}, "sites": [["Ca", "1a", 0, 0, 0], ["Ti", "2g", 0, 0, 0.2147], ["Ti", "2g", 0, 0, 0.4065], ["Rh", "1d", 0.5, 0.5, 0.5], ["Rh", "2h", 0.5, 0.5, 0.136], ["Rh", "2h", 0.5, 0.5, 0.3169]], "relaxed_in": "r²SCAN", "starting_structure": "a calculated one from the Alexandria database"}, "values": {"unscreened_plasma_energy_of_free_electrons_eV": 3.19, "least_unscreened_plasma_energy_over_polarisations_eV": 1.71, "polarisation_of_plasmon_and_onset": "across c", "lowest_plasmon_eV": 10.75, "interband_onset_eV": null, "reflectance_percent": {"450 nm": 51, "550 nm": 44, "633 nm": 43, "650 nm": 44}, "permittivity_at_633_nm": {"ε1": 5.5, "ε2": 14}, "dip_in_reflectance": {"wavelength_nm": 600, "reflectance_percent": 42}, "interband_ε2": {"0.5 eV": 100, "0.75 eV": 52, "1 eV": 28, "1.25 eV": 25, "1.5 eV": 21, "2 eV": 14, "3 eV": 19, "5 eV": 11}, "colour_CIELAB": {"L*": 72, "a*": 1, "b*": -7, "C*": 7}, "sunlight_absorbed_by_an_opaque_piece_percent": 45, "daylight_through_a_10_nm_film_percent": 28, "width_of_hyperbolic_range_eV": 0.0, "absorption_of_a_small_sphere_in_water_um2_per_um3": {"400 to 700 nm": 10, "700 to 1350 nm": 6.5}, "mean_interband_ε2_from_800_to_2500_nm": 40}, "ground_state": {"method": "r²SCAN", "program": "dft", "energy_above_hull_meV_per_atom": 9, "magnetic_order": "none"}, "notes_on_the_results": {"notes": ["The free electrons' plasma energy is 3.19 eV (3.7 across c and 1.7 along c). The plasmon is given for light polarised across c, where the crystal conducts best. That polarisation's ε₁ first rises through zero at 1.78 eV, but with an ε₂ of 16 that is too damped to count as a plasmon. The lowest zero that is sharp, or has little loss, is the plasmon at 10.75 eV.", "Up to 8 eV, the mean ε₂ of the transitions between bands has a local peak of 24 at 3.4 eV. For light polarised across c, the ε₂ of the transitions between bands is already over 1 at 0.3 eV, the lowest energy that is looked at, so no onset is given. A clear window, in which it stays under 1 just above the plasmon, is looked for only where the plasmon lies under 5 eV.", "At 633 nm, depending on the polarisation, it reflects 45% across c and 39% along c, a contrast of 6 points.", "Between 0.5 and 5 eV, a small sphere of it in water absorbs with its most prominent peak at 1.81 eV, where its cross-section for each volume is 11 μm² per μm³ and ε is 0.72 + 16i for the polarisation that absorbs most. By 5 eV that cross-section has risen further, to 46. The sphere's plasmon needs ε₁ near −3.5 and a small ε₂.", "From 1.50 eV to 1.78 eV, ε₁ is negative for one polarisation and positive for another, and that is the widest of several such stretches. But to count as hyperbolic it has to be larger in size than ε₂ in both, and no such range is 0.05 eV wide. Within that stretch it comes nearest at 1.60 eV, where ε is −2.8 + 22i across c and 2.0 + 13i along c."]}, "run_times": {"this_property": ["r²SCAN single point with independent-particle optics (10 atoms, 392 k-points, 173 bands, k·p interpolation between the k-points): 1.9 min on 4 vCPUs (AMD EPYC)."]}}